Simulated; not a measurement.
{"formula": "C10H15Cl2N3Zn", "space_group": "P-1", "property": "refractive index and optical absorption", "method": {"name": "r²SCAN+rVV10 by independent particles, moved to HSE06's gap, without excitons, local fields, phonons or spin–orbit coupling", "program": "dft", "known_error": "In our tests on three crystals of molecules or rare-gas atoms the refractive index was 6 to 9% too high, partly because their relaxed cells are denser than the measured ones."}, "notes": ["Local fields, which are strong in a molecule or a molecular ion, would lower the index most along its bonds, and can halve the birefringence.", "The onsets rest on HSE06's gap, which is too narrow in such crystals, and leave out excitons, which lower a real edge and so take back much of that error, or reverse it. In our two tests, that gap lay 0.3 and 0.4 eV above the measured edge of absorption.", "Coordinates of k are in the reciprocal axes of the conventional cell.", "The remaining notes are on the crystal's structure and ground state.", "In a crystal of molecules, the gap in r²SCAN+rVV10 was typically 35 to 45% narrower than by G₀W₀ in our tests."], "structure": {"cell": {"a": 8.176, "b": 8.131, "c": 10.492, "alpha": 111.06, "beta": 95.99, "gamma": 104.82}, "sites": [["N", "2i", 0.1109, 0.1582, 0.3658], ["N", "2i", 0.2179, 0.0013, 0.786], ["N", "2i", 0.2231, 0.3074, 0.9898], ["H", "2i", 0.0408, 0.2928, 0.2424], ["H", "2i", 0.0589, 0.4162, 0.4238], ["H", "2i", 0.0845, 0.147, 0.4562], ["H", "2i", 0.0979, 0.4913, 0.0874], ["H", "2i", 0.1982, 0.8256, 0.5802], ["H", "2i", 0.2545, 0.7371, 0.7057], ["H", "2i", 0.3396, 0.3856, 0.4689], ["H", "2i", 0.3301, 0.245, 0.2927], ["H", "2i", 0.348, 0.693, 0.2841], ["H", "2i", 0.3533, 0.1118, 0.5311], ["H", "2i", 0.3638, -0.0095, 0.3558], ["H", "2i", 0.367, 0.6754, 0.9061], ["H", "2i", 0.3734, 0.3896, 0.713], ["H", "2i", 0.4655, 0.0285, 0.8822], ["H", "2i", 0.4673, 0.8032, 0.534], ["Zn", "2i", 0.0168, 0.1175, 0.8051], ["C", "2i", 0.0162, 0.2775, 0.3387], ["C", "2i", 0.1765, 0.8162, 0.6792], ["C", "2i", 0.2185, 0.4591, 0.0922], ["C", "2i", 0.2992, 0.2412, 0.3906], ["C", "2i", 0.3569, 0.0834, 0.8798], ["C", "2i", 0.3599, 0.5716, 0.203], ["C", "2i", 0.3685, 0.2594, 0.993], ["C", "2i", 0.3929, 0.1283, 0.4387], ["C", "2i", 0.4836, 0.6351, 0.9018], ["C", "2i", 0.4886, 0.4754, 0.7948], ["Cl", "2i", 0.0254, 0.3018, 0.6826], ["Cl", "2i", 0.1921, 0.8789, 0.068]], "relaxed_in": "r²SCAN+rVV10", "starting_structure": "a measured one from the Crystallography Open Database"}, "values": {"refractive_index_at_long_wavelengths": 1.72, "electronic_permittivity": 2.96, "refractive_index_at_589_nm": 1.76, "refractive_index_at_589_nm_by_polarisation": {"at 34° from c": 1.61, "at 16° from a": 1.77, "at 56° from c": 1.88}, "birefringence_at_long_wavelengths": 0.234, "birefringence_at_589_nm": 0.27, "abbe_number": 26, "onset_of_direct_absorption_at_1_per_μm_eV": 3.81, "onset_above_band_gap_eV": 0.11, "onset_of_direct_absorption_at_10_per_μm_eV": 4.35, "direct_absorption_at_589_nm_per_μm": 0, "efficiency_of_an_ideal_solar_cell_0.5_μm_thick_by_direct_absorption_percent": 0.3}, "ground_state": {"method": "r²SCAN+rVV10", "program": "dft", "energy_above_hull_meV_per_atom": 159, "magnetic_order": "none"}, "notes_on_the_results": {"notes": ["Every transition is moved up by 1.15 eV, which makes the least direct gap 3.73 eV, as in HSE06. The band gap in HSE06 is 3.71 eV, and without phonons nothing is absorbed between the two.", "The transition across r²SCAN+rVV10's least direct gap, at the zone-boundary point k = (0, 0.5, 0), is weak: its Kane energy 2|p|²/m is 0.05 eV, as a mean over polarisations. The first transition at that point whose mean Kane energy is 1 eV or more lies 1.36 eV higher.", "Some polarisation reaches 1 per μm at 3.73 eV, and at 4.39 eV all of them do, a spread of 0.66 eV. The first polarisation lies at 19° from c and the last at 11° from a, 75° apart. In between, the strongest absorption falls back to 0.37 per μm, at 4.24 eV.", "Up to 11 eV, the mean ε₂, smoothed by 0.1 eV, has peaks of 2.6 at 5.1 eV, 1.4 at 6.0 eV, 1.5 at 7.0 eV and 1.7 at 8.7 eV.", "The remaining notes are on the crystal's structure and ground state.", "Its volume ends 8% smaller than in the measured structure from which it began. The calculation leaves out thermal and zero-point expansion."]}, "run_times": {"this_property": ["HSE06 single point with band energies (62 atoms, 18 k-points, bands at 7 k-points): 51 s on 32 vCPUs (Intel Xeon).", "r²SCAN+rVV10 single point with independent-particle optics (62 atoms, 36 k-points, 245 bands, k·p interpolation between the k-points): 82 s on 16 vCPUs (Intel Xeon).", "r²SCAN+rVV10 single point with independent-particle optics (62 atoms, 36 k-points, 1 k-point for the optics, 87 empty bands): 58 s on 16 vCPUs (Intel Xeon).", "Together these used 65 vCPU-minutes."]}}